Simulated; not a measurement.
{"title": "an adsorbed IrO taking O from the terrace, and leaving as IrO₂, on Ir(111) with 1 O on the cell's terrace", "sort": "a metal adatom's uptake of a ligand, and its desorption", "process": "chemical etching, by neutral molecules or atoms in a vacuum, with no ions, light or solvent", "equation": "*IrO + *O → IrO₂(g)", "notation": "A star marks an atom or group that is bound to the metal, and (g) one molecule in the gas. The adatom is written with every ligand that touches it, whether or not that also touches the terrace.", "surface": "Ir(111), with one Ir adatom as *IrO, and 1 further O on the terrace in each cell (1.0 per nm²). A learned potential relaxed 240 arrangements, and DFT 3 of the lowest that have just those ligands on the adatom, a further O near it and a whole terrace. The lowest that kept those ligands and the terrace in DFT began the search for paths. But the energies count from a form that r²SCAN+rVV10 puts about 0.07 eV lower. It came from a later check, which compared the minima that DFT had already met with any new ones that a learned potential proposed and DFT relaxed, with the further O at any distance. Another may be lower still.", "series": [{"series": "A metal's adatom takes a ligand from the terrace and desorbs (the element that it takes: O; the atoms of that element that it already has: 1; its other ligands, which are O atoms: 0; the atoms of that element on the cell's terrace: 1)", "what_changes": "the metal and its face", "here": "Ir on Ir(111)"}, {"series": "A metal's adatom takes a ligand from the terrace and desorbs (the metal and its face: Ir on Ir(111); the atoms of that element that it already has: 1; its other ligands, which are O atoms: 0; the atoms of that element on the cell's terrace: 1)", "what_changes": "the element that it takes", "here": "O"}, {"series": "A metal's adatom takes a ligand from the terrace and desorbs (the metal and its face: Ir on Ir(111); the element that it takes: O; its other ligands, which are O atoms: 0; the atoms of that element on the cell's terrace: 1)", "what_changes": "the atoms of that element that it already has", "here": 1}, {"series": "A metal's adatom takes a ligand from the terrace and desorbs (the metal and its face: Ir on Ir(111); the element that it takes: O; the atoms of that element that it already has: 1; its other ligands, which are O atoms: 0)", "what_changes": "the atoms of that element on the cell's terrace", "here": 1}], "method": {"slab": "The slab was cut from the bulk crystal, with 4 atomic layers. The lowest 2 are held at the bulk's places. For this record DFT relaxed all but the 32 held atoms of the slab's 67 (Ir₆₅O₂), in a periodic cell of 10.84 by 10.84 Å at 120° (1.02 nm²) that is 22.5 Å high.", "dft": "Plane-wave PAW DFT, with a cutoff of 570 eV (around which the plane waves fade out), a 3×3 mesh of k-points shifted from Γ by 0.5 and 0.5 of a step, Gaussian smearing of 0.2 eV and a dipole correction. Each gas is one molecule in a box, at the same cutoff. Structures were converged on r²SCAN+rVV10's own forces, to 0.03 eV/Å unless a doubt says otherwise, by our optimiser, in which a learned potential only chooses the next point. Each energy is then a single point with a search for lower electronic states, magnetic ones included. The values in rev-vdW-DF2 and RPBE are such single points on r²SCAN+rVV10's structures, and not those methods' own minima or saddles. RPBE has no dispersion term, so can put a state that dispersion binds, as it does a large adsorbed molecule, far too high.", "search": "Paths were searched with the potential PET-MAD (PET-MAD-S 1.6, learned from r²SCAN without spin), with D3(BJ) added. From 2 choices of reacting atoms it relaxed 95 poses with the bonds half made, tried to climb from 2 of them to saddles, and drove the bonds from 10 other starts, and found 11 paths, repeats included. The choices were of these sorts: with O pulled along the terrace; with O pulled off the terrace. 5 of the lowest paths were then tried in DFT. The record gives the lowest, preferring those without side reactions. Each saddle has a negative curvature in DFT, and was followed down on both sides. A lower path, or another reaction altogether, may exist. Beside those counts, a second search from 22 new starts, with another learned potential, offered DFT two further paths. A further search with the first potential set a terrace's O down all around the group, and pulled it in from 3 places where it came to rest. That gave no path, or none that looked clearly better, for DFT to follow. The path leaves out a move of over 1 Å on the terrace. So a learned potential tried 263 hops, turns and uptakes, in search of a whole route, with any minima that the terrace's symmetry or an exchange of like atoms relates taken as one. DFT sized 2 routes, by a few steps of relaxation at new minima, and across the proposed modes of new saddles.", "zero_point_terms": "They are harmonic, from the vibrations of 9 atoms at and around the reacting bonds, with all the others held.", "warnings": "The optimiser's points go through the program's interface for dynamics, which can warn of a trajectory's energy whenever the search jumps to an unrelated structure. A real change of electronic state at a given structure shows against its single point, and is then listed as a doubt."}, "known_errors": ["This sort of step hasn't been checked against measurements. In a related check of 14 measured bonds of H, O, Cl and I atoms to metals, r²SCAN+rVV10 overbound by a mean 12% (28% in the four with a halogen), where RPBE erred by 5%.", "In 25 such steps whose site and path were searched again, from other seeds and harder, the barrier moved by a mean 0.09 eV (16%). It fell by 0.1 to 0.2 eV in four, and rose by 0.1 to 0.5 eV in six. ", "Energies are electronic ones, extrapolated to no smearing, with no zero-point, thermal or entropy terms and no spin–orbit coupling. They hold for this slab and coverage, and the slab's size wasn't varied for this case.", "The adatom stands for one that a step edge, an ion or earlier etching has supplied, and the cost of making it isn't included. Real metals often etch through a thicker reacted layer, or as dimers and trimers, which weren't calculated.", "In tests on other adsorbates, a slab of six planes bound them more strongly than this one, by a mean 0.11 eV in r²SCAN+rVV10 (5% for CO)."], "doubts": ["The leaving molecule has an open shell, for which semilocal DFT without spin–orbit coupling is less sure. That bears only on the energies to the gas.", "Some of these results are doubtful; see the notes after them."], "reacting_bonds": {"mechanism_searched": "The adatom binds one more O, which may also stay bound to the terrace. The path ends at the adsorbed IrO₂, if that has a minimum, and the desorption is then given only as an energy.", "bonds_to_form": ["Ir65–O67"], "bonds_free_to_break_or_stay": ["Ir51–O67", "Ir63–O67", "Ir62–O67"]}, "outcome": "One saddle was found on the path. The step's largest rise is from the surface before the step to the products apart. The barrier counts from before a move of 3.1 Å to the path's start, whose own saddle wasn't located. At the path's end the new ligand is on 2 terrace atoms.", "values": [{"quantity": "barrier", "definition": "The energy of the saddle less that of the surface before the step. The path itself starts 0.59 eV above the latter, and no saddle between those two was converged.", "eV": {"r²SCAN+rVV10": 1.11, "rev-vdW-DF2": 0.97, "RPBE": 0.98}, "agreement": "The slab's 2 methods with dispersion span 0.14 eV, or 13% of r²SCAN+rVV10's value.", "zero_point_term_to_add_eV": {"r²SCAN+rVV10": -0.03}}, {"quantity": "reverse barrier", "definition": "The energy of the saddle less that of the path's end.", "eV": {"r²SCAN+rVV10": 0.46, "rev-vdW-DF2": 0.42, "RPBE": 0.43}, "agreement": "The slab's 2 methods with dispersion span 0.04 eV, or 9% of r²SCAN+rVV10's value.", "zero_point_term_to_add_eV": {"r²SCAN+rVV10": -0.02}}, {"quantity": "largest rise", "definition": "Each method's own largest rise from one state to a later one, between the reactants and the products, among the states that it calculated. In r²SCAN+rVV10 it's from the surface before the step to the products apart.", "eV": {"r²SCAN+rVV10": 4.73, "rev-vdW-DF2": 4.23, "RPBE": 3.09}, "agreement": "The slab's 2 methods with dispersion span 0.50 eV, or 11% of r²SCAN+rVV10's value.", "zero_point_term_to_add_eV": {"r²SCAN+rVV10": -0.04}}, {"quantity": "reaction energy", "definition": "The energy of the products apart less that of the surface before the step. It's negative where the step releases energy. The surface after was relaxed from this path's end, and may not be in its lowest form.", "eV": {"r²SCAN+rVV10": 4.73, "rev-vdW-DF2": 4.23, "RPBE": 3.09}, "agreement": "The slab's 2 methods with dispersion agree on the sign, and span 0.50 eV, or 11% of r²SCAN+rVV10's value. RPBE, without dispersion, has the same sign as r²SCAN+rVV10.", "zero_point_term_to_add_eV": {"r²SCAN+rVV10": -0.04}}, {"quantity": "reaction energy before anything leaves", "definition": "The energy of the path's end less that of the surface before the step. The path's end may not be the adsorbed product's lowest form.", "eV": {"r²SCAN+rVV10": 0.65, "rev-vdW-DF2": 0.55, "RPBE": 0.55}, "agreement": "The slab's 2 methods with dispersion agree on the sign, and span 0.10 eV, or 15% of r²SCAN+rVV10's value. RPBE, without dispersion, has the same sign as r²SCAN+rVV10.", "zero_point_term_to_add_eV": {"r²SCAN+rVV10": -0.01}}, {"quantity": "desorption energy of what leaves", "definition": "The energy of the products apart less that of the path's end. It includes the surface's relaxation afterwards, and no barrier to it was searched for. The path's end may not be the adsorbed product's lowest form.", "eV": {"r²SCAN+rVV10": 4.08, "rev-vdW-DF2": 3.68, "RPBE": 2.53}, "agreement": "The slab's 2 methods with dispersion agree on the sign, and span 0.40 eV, or 10% of r²SCAN+rVV10's value. RPBE, without dispersion, has the same sign as r²SCAN+rVV10.", "zero_point_term_to_add_eV": {"r²SCAN+rVV10": -0.03}}, {"quantity": "reaction energy to the lowest adsorbed product found", "definition": "The energy of the lowest adsorbed product of a separate search, to which no path was calculated, less that of the surface before the step. In it the adatom is on 3 terrace atoms, and has O at 1.70 Å (clear of the terrace) and O at 1.84 Å (on 1 terrace atom).", "eV": {"r²SCAN+rVV10": 0.33, "rev-vdW-DF2": 0.24, "RPBE": 0.16}, "agreement": "The slab's 2 methods with dispersion agree on the sign, and span 0.09 eV, or 27% of r²SCAN+rVV10's value. RPBE, without dispersion, has the same sign as r²SCAN+rVV10."}, {"quantity": "desorption energy from the lowest adsorbed product found", "definition": "The energy of the products apart less that of this adsorbed product. No barrier to it was searched for.", "eV": {"r²SCAN+rVV10": 4.4, "rev-vdW-DF2": 3.99, "RPBE": 2.93}, "agreement": "The slab's 2 methods with dispersion agree on the sign, and span 0.41 eV, or 9% of r²SCAN+rVV10's value. RPBE, without dispersion, has the same sign as r²SCAN+rVV10."}], "rate_constants": {"about": "log₁₀ of rates in s⁻¹ over one saddle at one site, by harmonic transition-state theory. Each takes its method's energies, and r²SCAN+rVV10's quantum vibrations of the atoms that the zero-point terms cover, with those under 50 cm⁻¹ raised to that. The spread is that of the methods with dispersion. It isn't the whole error, since tunnelling, other paths, anharmonic motion and the other atoms' entropy are left out. None is given where a barrier is too low for the theory, or from a molecule that the method binds by under 3kT. They haven't been checked against measurements, and aren't rates of growth or etching.", "tables": [{"of": "From the surface before the step over the saddle. The products lie above this saddle, so the whole step can be far slower.", "rates": [{"celsius": 25, "log10_per_second": {"r²SCAN+rVV10": -5.3, "rev-vdW-DF2": -3.0, "RPBE": -3.1}, "spread_in_decades": 2.3}, {"celsius": 250, "log10_per_second": {"r²SCAN+rVV10": 2.7, "rev-vdW-DF2": 4.0, "RPBE": 3.9}, "spread_in_decades": 1.3}, {"celsius": 600, "log10_per_second": {"r²SCAN+rVV10": 6.9, "rev-vdW-DF2": 7.7, "RPBE": 7.7}, "spread_in_decades": 0.8}]}, {"of": "Backwards from the path's end over the saddle.", "rates": [{"celsius": 25, "log10_per_second": {"r²SCAN+rVV10": 5.2, "rev-vdW-DF2": 5.9, "RPBE": 5.8}, "spread_in_decades": 0.7}, {"celsius": 250, "log10_per_second": {"r²SCAN+rVV10": 8.5, "rev-vdW-DF2": 8.9, "RPBE": 8.9}, "spread_in_decades": 0.4}, {"celsius": 600, "log10_per_second": {"r²SCAN+rVV10": 10.3, "rev-vdW-DF2": 10.6, "RPBE": 10.5}, "spread_in_decades": 0.3}]}]}, "states": {"about": "All of these are r²SCAN+rVV10's, unless a key names another method. An atom's number is its place in the cell, and a bonded neighbour is any atom within about 1.3 times the sum of the covalent radii, which at a saddle can be a mere contact. Energies count from the surface before the step, with any arriving gas far away. An imaginary wavenumber is from DFT's curvature along a direction that the optimiser's model gave, so its size is a lower limit. Atoms' moments are Hirshfeld's. Where a molecule has no bound empty level, its LUMO is a state of its box. A d band's centre is taken from 10 eV below the Fermi level to 5 eV above. The dipole is the whole cell's, and is positive where its positive end is on top.", "in_order": [{"state": "the surface before the step", "is": "a minimum", "energy_eV": 0.0, "lengths_Å": {"Ir65–O67": 5.67, "Ir51–O67": 4.34, "Ir63–O67": 2.02, "Ir62–O67": 3.45}, "bonded_neighbours_Å": {"Ir51": "9 Ir at 2.65 to 2.75", "Ir62": "9 Ir at 2.66 to 2.76", "Ir63": "O67 2.02, 9 Ir at 2.61 to 2.77", "Ir65": "O66 1.69, Ir56 2.46, Ir52 2.46, Ir53 2.46", "O67": "Ir63 2.02, Ir58 2.02, Ir59 2.04"}, "bader_charges_e": {"Ir51": -0.05, "Ir62": -0.05, "Ir63": 0.21, "Ir65": 0.61, "O67": -0.81}, "work_function_eV": 6.04, "d_band_centres_from_the_fermi_level_eV": {"Ir51": -2.46, "Ir62": -2.43, "Ir63": -2.53, "Ir65": -2.66}, "dipole_e_Å": -0.23}, {"state": "the path's start", "is": "a minimum", "energy_eV": 0.59, "lengths_Å": {"Ir65–O67": 3.17, "Ir51–O67": 2.02, "Ir63–O67": 2.0, "Ir62–O67": 3.33}, "other_bonds_since_the_reactants": "Ir52–O67 formed, and Ir58–O67 and Ir59–O67 parted"}, {"state": "the saddle", "is": "a saddle", "energy_eV": 1.11, "lengths_Å": {"Ir65–O67": 2.44, "Ir51–O67": 1.98, "Ir63–O67": 2.66, "Ir62–O67": 3.74}, "angles_deg": {"Ir51–O67–Ir65": 113, "Ir63–O67–Ir65": 136, "Ir62–O67–Ir65": 158}, "imaginary_wavenumber_per_cm": 225, "bonded_neighbours_Å": {"Ir51": "O67 1.98, 9 Ir at 2.67 to 2.77", "Ir62": "9 Ir at 2.66 to 2.73", "Ir63": "9 Ir at 2.66 to 2.76", "Ir65": "O66 1.70, Ir53 2.44, Ir56 2.45, Ir52 2.56", "O67": "Ir51 1.98, Ir52 2.05"}, "bader_charges_e": {"Ir51": 0.24, "Ir62": -0.06, "Ir63": 0.01, "Ir65": 0.76, "O67": -0.78}, "work_function_eV": 6.05, "dipole_e_Å": -0.23, "other_bonds_since_the_reactants": "Ir52–O67 formed, and Ir58–O67 and Ir59–O67 parted"}, {"state": "the path's end", "is": "a minimum", "energy_eV": 0.65, "lengths_Å": {"Ir65–O67": 1.95, "Ir51–O67": 2.18, "Ir63–O67": 3.03, "Ir62–O67": 4.1}, "bonded_neighbours_Å": {"Ir51": "O67 2.18, 9 Ir at 2.70 to 2.76", "Ir62": "9 Ir at 2.66 to 2.72", "Ir63": "9 Ir at 2.64 to 2.76", "Ir65": "O66 1.70, O67 1.95, Ir56 2.48, Ir53 2.57, Ir52 2.64", "O67": "Ir65 1.95, Ir52 2.04, Ir51 2.18"}, "bader_charges_e": {"Ir51": 0.14, "Ir62": -0.06, "Ir63": -0.04, "Ir65": 0.93, "O67": -0.83}, "work_function_eV": 5.88, "dipole_e_Å": -0.13, "other_bonds_since_the_reactants": "Ir52–O67 formed, and Ir58–O67 and Ir59–O67 parted"}, {"state": "the surface after the step", "is": "a minimum", "bonded_neighbours_Å": {"Ir51": "9 Ir at 2.68 to 2.71", "Ir62": "9 Ir at 2.68 to 2.71", "Ir63": "9 Ir at 2.68 to 2.71"}, "bader_charges_e": {"Ir51": -0.07, "Ir62": -0.07, "Ir63": -0.07}, "work_function_eV": 5.63, "dipole_e_Å": 0.01}, {"state": "the leaving gas", "is": "a molecule of IrO₂", "lengths_Å": {"Ir65–O67": 1.68}, "bonded_neighbours_Å": {"Ir65": "O67 1.68, O66 1.68", "O67": "Ir65 1.68"}, "bader_charges_e": {"Ir65": 1.34, "O67": -0.67}, "moments_muB": {"molecule": 1.0, "Ir65": 0.83}, "homo_lumo_gap_eV": {"r²SCAN+rVV10": 1.33}}]}, "structures": {"about": "Positions in Å of the reacting groups and the atoms that hold them, with the vacuum along +z. The minima and saddles are r²SCAN+rVV10's. The slab is periodic in its plane, so two bonded atoms may be printed a cell apart.", "the path's start": "Ir51 2.74 1.51 12.63; Ir52 1.31 3.92 12.73; Ir53 2.71 6.38 12.60; Ir56 4.18 3.87 12.63; Ir62 1.36 -0.83 12.56; Ir63 -0.04 1.54 12.63; Ir65 2.97 4.88 14.49; O66 3.05 4.96 16.18; O67 1.35 2.22 13.91", "the saddle": "Ir51 2.72 1.54 12.66; Ir52 1.27 3.88 12.68; Ir53 2.72 6.35 12.64; Ir56 4.19 3.88 12.61; Ir62 1.36 -0.80 12.56; Ir63 -0.04 1.55 12.57; Ir65 2.87 4.75 14.48; O66 3.08 4.98 16.15; O67 1.87 2.56 14.12", "the path's end": "Ir51 2.70 1.57 12.65; Ir52 1.26 3.88 12.66; Ir53 2.72 6.27 12.63; Ir56 4.20 3.88 12.59; Ir62 1.36 -0.79 12.57; Ir63 -0.05 1.52 12.55; Ir65 2.91 4.60 14.59; O66 3.47 5.36 16.00; O67 2.05 2.88 14.26"}, "notes_on_the_results": {"doubts": ["The single point of the lowest adsorbed product has a force of 0.09 eV/Å, where the run that made its structure had 0.01. That run had no spin, and the single point has moments."]}, "run_times": ["search for an adatom's site with the learned potential PET-MAD and D3(BJ), 2 runs (67 atoms): 647 to 653 s each on 16 vCPUs (Intel Xeon).", "r²SCAN+rVV10 relaxation, with the learned potential PET-MAD choosing the steps, 9 runs (64 to 67 atoms): 157 to 349 s each on 16 vCPUs (AMD EPYC, AMD EPYC 9755).", "r²SCAN+rVV10 single point, with a search for lower electronic states, 12 runs (64 to 67 atoms): 696 to 1,766 s each on 16 vCPUs (AMD EPYC, AMD EPYC 9755).", "r²SCAN+rVV10 relaxations of a molecule in the DFT code, from several shapes and spins (3 atoms): 1,554 s on 8 vCPUs (AMD EPYC).", "search for the step's paths with the learned potential PET-MAD and D3(BJ) (67 atoms): 277 s on 16 vCPUs (Intel Xeon).", "starts for a second search with the learned potential PET-MAD and D3(BJ) (67 atoms): 196 s on 8 vCPUs (Intel Xeon).", "searches for saddles and their ends with a learned potential, and not DFT, 6 runs (67 atoms): 7 to 59 s each on one shared H100.", "single points on a second search's paths with the learned potential PET-MAD and D3(BJ) (67 atoms): 52 s on 4 vCPUs (AMD EPYC).", "r²SCAN+rVV10 search for saddles and their ends in the DFT code, with the learned potential PET-MAD choosing the steps (67 atoms): 3,408 s on 16 vCPUs (AMD EPYC).", "r²SCAN+rVV10 relaxation of a molecule in the DFT code, with the learned potential PET-MAD choosing the steps, 2 runs (3 atoms): 68 to 89 s each on 8 vCPUs (AMD EPYC, Intel Xeon).", "r²SCAN+rVV10 single point of a molecule in the DFT code, with a search for lower electronic states, 2 runs (3 atoms): 38 to 40 s each on 8 vCPUs (AMD EPYC).", "rev-vdW-DF2 single point of a molecule in the DFT code, with a search for lower electronic states (3 atoms): 21 s on 8 vCPUs (Intel Xeon).", "RPBE single point of a molecule in the DFT code, with a search for lower electronic states (3 atoms): 12 s on 8 vCPUs (Intel Xeon).", "rev-vdW-DF2 single point, with a search for lower electronic states, 2 runs (67 atoms): 370 to 746 s each on 16 vCPUs (AMD EPYC 9755, Intel Xeon).", "RPBE single point, with a search for lower electronic states, 2 runs (67 atoms): 706 to 794 s each on 16 vCPUs (AMD EPYC 9755, Intel Xeon).", "rev-vdW-DF2 single points on 3 structures in the DFT code, with a search for lower electronic states (67 atoms): 1,490 s on 16 vCPUs (AMD EPYC).", "RPBE single points on 3 structures in the DFT code, with a search for lower electronic states (67 atoms): 1,370 s on 16 vCPUs (AMD EPYC).", "r²SCAN+rVV10 force constants by finite differences in the DFT code, 4 runs (64 to 67 atoms): 1,202 to 3,995 s each on 16 vCPUs (AMD EPYC, AMD EPYC 9755, Intel Xeon).", "r²SCAN+rVV10 force constants by finite differences in the DFT code (3 atoms): 383 s on 8 vCPUs (Intel Xeon).", "search for paths from an adatom's other sides with the learned potential PET-MAD and D3(BJ) (67 atoms): 270 s on 16 vCPUs (AMD EPYC).", "relaxations with a learned potential, and not DFT (67 atoms): 1 s on one shared H100.", "r²SCAN+rVV10 rough relaxation of a proposed saddle across its mode in the DFT code, with the learned potential PET-MAD choosing the steps, 4 runs (67 atoms): 179 to 268 s each on 16 vCPUs (AMD EPYC 9755, Intel Xeon 6975P-C).", "r²SCAN+rVV10 rough relaxation of a proposed minimum in the DFT code, with the learned potential PET-MAD choosing the steps, 2 runs (67 atoms): 191 to 220 s each on 16 vCPUs (Intel Xeon 6975P-C, Intel Xeon Platinum 8375C)."]}